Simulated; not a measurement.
{"formula": "K2CaHgF6", "space_group": "P2_1/c", "property": "relaxed structure and formation energy", "method": {"name": "r²SCAN", "program": "dft", "known_error": "On oxides and halides in our tests, it missed measured formation enthalpies by 0.07 eV per atom and volumes by 1% on average. Its competing phases and elements may have used any of our builds. Put on one zero, their energies agreed within 0.13 meV per atom in nine of ten, but about one magnetic run in fifty ended in another state."}, "notes": ["A learned potential took the relaxation's first steps, and DFT finished it. No distortion of lower symmetry was looked for, except any that an order of spins or orbitals brings, so the crystal may be unstable against one.", "The values with spin–orbit coupling rest on a further run, with no atom moved. All the others leave it out.", "The hull is built from a list of measured and predicted phases of these elements, in the same method. Most of those were relaxed by a learned potential and then loosely by DFT, which in a few left the potential's cell as it was.", "A label such as F1 counts that element's sites, in the structure's order.", "The formation energy is relative to bcc K, fcc Ca, solid Hg and F₂ molecules.", "Our list of phases has no other structure of this formula, so none was compared.", "The gap of a halide in r²SCAN is typically 25 to 35% too narrow, by our tests.", "With spin–orbit coupling a gap in r²SCAN is usually too narrow, so it needn't be nearer the real one than the gap without."], "values": {"formation_energy_eV_per_atom": -2.942, "energy_above_hull_meV_per_atom": 18, "cohesive_energy_eV_per_atom": 3.89, "band_gap_eV": 3.94, "gap_is_direct": false, "least_direct_gap_eV": 4.18, "density_g_per_cm3": 4.26, "volume_Å3_per_atom": 16.88, "magnetic_order": "none", "formation_energy_with_spin_orbit_eV_per_atom": -2.935, "band_gap_with_spin_orbit_eV": 3.82, "least_direct_gap_with_spin_orbit_eV": 4.05, "dimensions_of_bonding": 3, "is_polar": false, "nearest_neighbours_Å": {"Ca–F": 2.24, "Hg–F": 2.3, "K–F": 2.64}, "neighbours": {"K": "8 F at 2.64 to 3.12 Å [1 more F at 3.59 Å]", "Ca": "6 F at 2.24 Å [CaF₆ octahedron]", "Hg": "6 F (2 at 2.30 and 4 at 2.31 Å) [HgF₆ octahedron]", "F1": "1 Ca at 2.24 Å, 1 Hg at 2.30 Å and 2 K at 2.64 and 2.70 Å", "F2": "1 Ca at 2.24 Å, 1 Hg at 2.31 Å and 3 K (1 at 2.65, 1 at 2.89 and 1 at 3.12 Å)", "F3": "1 Ca at 2.24 Å, 1 Hg at 2.31 Å and 3 K (1 at 2.66, 1 at 2.90 and 1 at 3.09 Å)"}, "shortest_distances_of_other_pairs_Å": {"K–Hg": 3.58, "K–Ca": 3.59}, "lowest_mixture_of_other_formulas": [{"formula": "K2HgF4", "space_group": "Pbam", "share_of_atoms": 0.7, "formation_energy_eV_per_atom": -2.409, "structure_is_by_analogy": true}, {"formula": "CaF2", "space_group": "Fm-3m", "share_of_atoms": 0.3, "formation_energy_eV_per_atom": -4.245, "structure_is_from": "the Materials Project"}], "energy_above_that_mixture_meV_per_atom": 18}, "structure": {"cell": {"a": 6.139, "b": 6.306, "c": 10.649, "beta": 125.02}, "sites": [["K", "4e", 0.2647, 0.0491, 0.7504], ["Ca", "2a", 0, 0, 0], ["Hg", "2d", 0.5, 0, 0.5], ["F", "4e", 0.1533, 0.0354, 0.2466], ["F", "4e", 0.2525, 0.7123, 0.0513], ["F", "4e", 0.3389, 0.2034, 0.048]], "relaxed_in": "r²SCAN", "before_relaxation": {"source": "a calculated one from the Alexandria database", "space_group": "P2_1/c", "cell": {"a": 6.237, "b": 6.399, "c": 10.841, "beta": 125}, "sites": [["K", "4e", 0.2629, 0.0464, 0.7504], ["Ca", "2a", 0, 0, 0], ["Hg", "2d", 0.5, 0, 0.5], ["F", "4e", 0.1536, 0.0357, 0.2455], ["F", "4e", 0.2508, 0.7124, 0.0505], ["F", "4e", 0.3374, 0.2027, 0.0469]]}}, "notes_on_the_results": {"notes": ["Through its 6 F, Ca shares corners with 6 Hg. Through its 6 F, Hg shares corners with 6 Ca. That count leaves out K.", "No moments survive from a start with parallel spins.", "The band gap is indirect, from the zone-boundary point k = (0.5, 0, 0) to Γ. The least direct gap lies at Γ. Here k is in the reciprocal axes of the conventional cell."]}, "run_times": {"relaxation_and_ground_state": ["The learned potential PET-MAD, first guess at the structure, which DFT may not use (20 atoms): 13 s on 4 vCPUs (Intel Xeon).", "r²SCAN single point, 2 runs (20 atoms): 10 s (24 k-points) and 32 s (36 k-points, spin-polarised) on 4 vCPUs (Intel Xeon).", "r²SCAN single point (20 atoms, 120 k-points): 13 s on 16 vCPUs (Intel Xeon).", "r²SCAN relaxation (20 atoms, 36 k-points, 5 steps): 6 s on 16 vCPUs (Intel Xeon).", "r²SCAN single point with band energies, 2 runs (20 atoms, 36 k-points): 7 s (bands at 34 k-points) and 16 s (bands at 85 k-points) on 16 vCPUs (Intel Xeon).", "r²SCAN+SOC single point with band energies, 2 runs (20 atoms, 24 k-points): 8 s (with a search for the band edges over many further k-points) and 15 s (bands at 13 k-points) on 16 vCPUs.", "Together these used 21 vCPU-minutes."]}}